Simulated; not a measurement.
{"material": "amorphous Si₆₉Ba₂₅Al₆ oxide", "family": "silicate glasses and oxynitrides", "design": {"base": "Si", "second": "Ba", "second_percent": 25, "third": "Al", "third_percent": 6, "fourth": null, "fourth_percent": 0, "nitrogen": 0}, "nominal_atomic_percent": {"Al": 2.21, "Ba": 9.19, "O": 63.24, "Si": 25.37}, "method": "One cell of this glass, which learned potentials quenched from the melt and DFT then relaxed. One cell's values scatter about the glass's. Springs kept the hot anions from pairing. So fast a quench leaves more disorder than a real glass has, and the composition may really crystallise or unmix. VASP then calculated the cells in r²SCAN+rVV10 at one k-point, without spin. A cell counts as relaxed if no force is over 0.15 eV/Å. A learned potential proposes how the ions follow a strain or a field, and directions in which it slides are pinned. That can leave one cell's modulus a fifth too high. The moduli are Voigt's averages, an upper bound. Neighbours are counted within 1.32 times the cation's usual distance to its three nearest anions, and their means are over the cations. The mean bond length averages each kind of bond's median. The formation energy is from the elements' crystals and molecules, whose runs had their own cutoff and k-meshes, with no correction. The electrons' responses are plain r²SCAN's. The spectrum is of independent electrons on a finer mesh, with the empty bands raised by HSE06's shift. Tauc's line is fitted where α is 30,000 to 200,000 per cm, and no gap is given where it ends well below the cells' lowest transitions. The index is at 633 nm, from ε∞ in a finite field, with that spectrum's dispersion.", "check_against_measurements": {"summary": "Against measurements on dense films and bulk glasses of oxides and oxynitrides, this method's mean error, and its root-mean-square error in a change, were: density 1% low and 5% (45 cases); Young's modulus 18% low and 21% (29 cases); index 1% high and 3% (34 cases); dielectric constant κ 3% low and 37% (76 cases); Tauc gap 13% low and 23% (31 cases, and 1 with no value). Over amorphous materials of all sorts, they were 1% high and 2% for 50 bond lengths, and 1% high and 13% for 53 coordination numbers. No formation energy or thermal conductivity was compared.", "properties": {"density": {"bar": "met", "least_change_taken_as_resolved": "12%"}, "Young's modulus": {"bar": "missed, with an error in a change of 21% (23% among films), against a bar of 11% and 64% for predicting no change", "least_change_taken_as_resolved": "26%"}, "refractive index": {"bar": "missed, with an error in a change of 4.1% among films, against a bar of 3.5% and 19% for predicting no change", "least_change_taken_as_resolved": "7%"}, "dielectric constant κ": {"bar": "missed, with an error in a change of 37% (45% among films), against a bar of 15% and 90% for predicting no change", "least_change_taken_as_resolved": "57%"}, "Tauc gap": {"bar": "missed, with an error in a change of 23%, against a bar of 9% and 39% for predicting no change", "least_change_taken_as_resolved": "26%"}, "mean bond length": {"bar": "missed, with an error in a change of 2.7% among films, against a bar of 2% and 22% for predicting no change", "least_change_taken_as_resolved": "4%"}, "mean coordination number": {"bar": "missed, with an error in a change of 13% (15% among films), against a bar of 10% and 69% for predicting no change", "least_change_taken_as_resolved": "17%"}}}, "atoms_in_the_cell": {"Al": 2, "Ba": 9, "O": 62, "Si": 25}, "density_g_per_cm3": 3.231, "youngs_modulus_gpa": 52.169, "mean_coordination": 4.778, "mean_bond_length_angstrom": 2.081, "formation_energy_ev_per_atom": -3.104, "bulk_modulus_gpa": 32.773, "shear_modulus_gpa": 21.126, "failures": [], "structure_from_the_learned_potential": {"cubic_cell_side_angstrom": 11.582, "positions_angstrom": {"Al": [[0.778, 0.714, 3.975], [4.728, 4.023, 1.326]], "Ba": [[1.54, 0.163, 0.649], [4.17, 8.751, 8.515], [9.565, 6.198, 5.667], [1.909, 4.515, 7.032], [5.817, 0.787, 7.089], [7.929, 10.27, 2.773], [9.38, 10.399, 6.297], [1.296, 3.968, 2.913], [4.832, 7.864, 0.614]], "O": [[4.774, 11.292, 9.058], [6.951, 5.059, 7.226], [11.554, 9.524, 10.78], [7.882, 8.162, 5.606], [1.065, 10.617, 3.501], [10.171, 9.799, 3.918], [1.802, 7.338, 6.687], [8.939, 5.66, 8.298], [9.064, 10.234, 10.612], [0.662, 8.098, 4.45], [0.095, 8.646, 2.063], [4.672, 3.838, 3.066], [3.857, 1.044, 2.264], [3.231, 4.281, 9.697], [8.773, 2.111, 2.788], [2.266, 2.177, 11.099], [4.572, 6.599, 10.044], [7.758, 3.139, 0.518], [5.562, 6.685, 5.737], [3.126, 4.474, 0.823], [5.918, 5.141, 0.748], [1.308, 8.615, 8.777], [9.555, 7.162, 2.861], [10.471, 2.286, 7.543], [11.232, 0.976, 5.328], [4.844, 11.45, 0.196], [7.268, 6.389, 3.801], [9.509, 1.18, 9.788], [0.589, 1.647, 2.545], [9.27, 2.8, 5.27], [8.173, 3.167, 8.64], [4.881, 1.678, 4.63], [1.113, 7.101, 10.889], [7.016, 0.264, 10.331], [9.778, 8.065, 0.439], [7.22, 7.987, 1.723], [4.999, 2.564, 0.441], [4.225, 10.762, 3.936], [6.55, 1.079, 1.851], [5.843, 9.384, 10.511], [10.918, 8.483, 6.823], [11.462, 6.371, 8.181], [6.966, 3.144, 4.34], [8.268, 0.757, 7.56], [11.432, 6.088, 1.322], [3.247, 8.4, 4.734], [2.641, 9.289, 10.985], [5.892, 4.268, 9.28], [10.467, 5.686, 10.506], [7.793, 0.544, 4.703], [4.319, 5.542, 7.694], [2.404, 1.161, 4.555], [4.878, 9.903, 6.33], [8.788, 0.655, 0.656], [0.985, 4.425, 11.125], [8.334, 5.497, 1.431], [7.826, 5.18, 10.402], [5.749, 8.682, 4.086], [4.935, 4.049, 5.712], [2.144, 5.855, 4.627], [9.786, 7.985, 9.431], [0.121, 3.639, 5.566]], "Si": [[6.643, 7.528, 4.847], [9.087, 1.869, 8.341], [10.73, 2.407, 5.907], [3.773, 0.733, 3.872], [2.01, 7.385, 5.022], [2.481, 3.725, 11.084], [5.366, 3.222, 4.357], [4.565, 5.19, 9.337], [7.963, 1.842, 1.43], [8.184, 2.038, 4.326], [7.524, 4.652, 8.818], [7.991, 6.774, 2.366], [7.426, 4.733, 0.311], [0.518, 7.815, 7.592], [5.605, 10.953, 10.374], [10.079, 6.401, 9.129], [0.077, 9.359, 3.565], [10.021, 8.964, 10.702], [5.502, 5.314, 6.586], [5.053, 1.155, 1.138], [10.639, 7.484, 1.687], [8.585, 0.2, 10.676], [1.328, 8.651, 10.424], [4.487, 9.449, 4.867], [0.254, 5.811, 11.333]]}}, "structure_relaxed_by_dft": {"cubic_cell_side_angstrom": 11.532, "positions_angstrom": {"Al": [[0.742, 0.692, 3.971], [4.672, 4.034, 1.302]], "Ba": [[1.507, 0.079, 0.675], [4.235, 8.659, 8.451], [9.617, 6.233, 5.613], [1.875, 4.502, 7.018], [5.786, 0.821, 7.088], [7.861, 10.287, 2.735], [9.321, 10.373, 6.247], [1.317, 3.912, 2.899], [4.819, 7.813, 0.663]], "O": [[4.747, 11.203, 9.026], [6.885, 5.044, 7.186], [0.015, 9.429, 10.735], [7.838, 8.132, 5.639], [1.051, 10.535, 3.553], [10.097, 9.691, 3.87], [1.82, 7.278, 6.654], [8.891, 5.639, 8.227], [9.074, 10.199, 10.622], [0.631, 7.986, 4.445], [0.164, 8.557, 2.057], [4.591, 3.839, 3.038], [3.811, 1.082, 2.232], [3.198, 4.195, 9.624], [8.711, 2.178, 2.772], [2.28, 2.086, 11.08], [4.507, 6.53, 10.054], [7.724, 3.162, 0.457], [5.498, 6.682, 5.704], [3.07, 4.452, 0.781], [5.881, 5.153, 0.778], [1.411, 8.536, 8.768], [9.576, 7.057, 2.876], [10.439, 2.339, 7.513], [11.138, 0.99, 5.303], [4.846, 11.395, 0.204], [7.253, 6.367, 3.804], [9.504, 1.178, 9.745], [0.545, 1.59, 2.522], [9.188, 2.833, 5.269], [8.142, 3.169, 8.643], [4.847, 1.681, 4.6], [1.128, 6.993, 10.822], [7.004, 0.247, 10.275], [9.773, 7.986, 0.454], [7.247, 7.988, 1.751], [4.966, 2.59, 0.396], [4.182, 10.722, 3.864], [6.503, 1.141, 1.841], [5.862, 9.311, 10.485], [10.949, 8.555, 6.835], [11.412, 6.366, 8.13], [6.898, 3.194, 4.311], [8.248, 0.781, 7.518], [11.417, 5.991, 1.313], [3.219, 8.387, 4.7], [2.676, 9.189, 11.029], [5.846, 4.223, 9.236], [10.404, 5.631, 10.445], [7.72, 0.587, 4.673], [4.271, 5.543, 7.678], [2.366, 1.166, 4.532], [4.865, 9.913, 6.279], [8.748, 0.687, 0.664], [0.943, 4.311, 11.003], [8.309, 5.485, 1.413], [7.734, 5.256, 10.332], [5.732, 8.661, 4.059], [4.852, 4.048, 5.688], [2.194, 5.803, 4.592], [9.722, 7.949, 9.394], [0.1, 3.665, 5.489]], "Si": [[6.616, 7.508, 4.84], [9.065, 1.889, 8.314], [10.66, 2.438, 5.872], [3.734, 0.747, 3.836], [2.022, 7.328, 4.994], [2.452, 3.64, 11.013], [5.297, 3.235, 4.332], [4.517, 5.14, 9.31], [7.92, 1.89, 1.406], [8.114, 2.086, 4.305], [7.474, 4.649, 8.766], [7.995, 6.748, 2.377], [7.38, 4.758, 0.29], [0.569, 7.804, 7.576], [5.596, 10.876, 10.335], [10.022, 6.37, 9.076], [0.074, 9.267, 3.562], [10.0, 8.902, 10.674], [5.436, 5.311, 6.553], [5.012, 1.184, 1.108], [10.643, 7.397, 1.69], [8.57, 0.208, 10.636], [1.382, 8.553, 10.414], [4.464, 9.433, 4.824], [0.253, 5.711, 11.262]]}}, "run_times": ["melt and quench on the learned potential PET-MAD-S 1.6 (with VASP's single points, to correct its pressure), 6 runs (98 atoms): 7,192 to 8,892 s each on 4 vCPUs (AMD EPYC).", "r²SCAN+rVV10 relaxation in VASP, 6 runs (98 atoms): 492 to 1,660 s each on 16 vCPUs (AMD EPYC, Intel Xeon).", "r²SCAN response to a field in VASP, 4 runs (98 atoms): 701 to 2,454 s each on 16 vCPUs (AMD EPYC, Intel Xeon).", "r²SCAN+rVV10 force constants in VASP, 4 runs (98 atoms): 549 to 1,303 s each on 16 vCPUs (AMD EPYC).", "r²SCAN+rVV10 elastic constants in VASP, 6 runs (98 atoms): 777 to 2,024 s each on 16 vCPUs (AMD EPYC, Intel Xeon).", "HSE06 levels in VASP, 4 runs (98 atoms): 221 to 315 s each on 16 vCPUs (AMD EPYC).", "r²SCAN optical spectrum in VASP, 4 runs (98 atoms): 522 to 924 s each on 16 vCPUs (AMD EPYC, Intel Xeon)."]}